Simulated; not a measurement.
{"formula": "LaIr2Sb2", "space_group": "P4/nmm", "property": "Mössbauer parameters", "of": {"nucleus": "121Sb"}, "method": {"name": "r²SCAN", "program": "dft", "known_error": "In our tests its isomer shifts missed 16 measured ones by 0.5 mm/s on average, and its quadrupole couplings missed 83 measured ones of various elements, three of them Sb's, by 10% in the median."}, "notes": ["The parameters are for atoms at rest. Velocities are for the γ ray of 37.13 keV. The coupling is eQVzz, for the ground level's tabulated quadrupole moment Q of −543 mb (Stone, IAEA, INDC(NDS)-0833, 2021). A site's number counts its element's sites in the structure's order.", "The hyperfine field rests on the calculated magnetic order, leaves out its orbital and dipolar parts, and isn't given as a value. At Sb in Pd₂MnSb it was 15% too large (Phys. Rev. C 13, OSTI 7362589).", "The isomer shift is against InSb, from the density at the nucleus by a straight line that is fitted to the measured shifts of 16 sites. In our tests that line put InSb itself at +0.47 mm/s, and not at zero. How well it ranks similar crystals hasn't been tested.", "Spin–orbit coupling is left out, which can move the gradients at and beside Ir and Sb. In our tests it moved some heavy elements' by next to nothing, and Bi's in Bi₂Se₃ by over half.", "The gradients are those of the magnetic state, whose order, uneven filling of the orbitals or slight distortion can give a site a gradient or an asymmetry that the structure's symmetry forbids.", "The remaining notes are on the crystal's structure and ground state.", "The magnetic orders were compared without spin–orbit coupling, which is strong on Ir, and can change which is lowest.", "r²SCAN can give a metal moments that are too large, or that the real one lacks, and can choose the wrong order."], "caution": "The crystal's structure or ground state is in some doubt; see the notes after the results.", "structure": {"origin_choice": 2, "cell": {"a": 4.577, "c": 10.459}, "sites": [["La", "2c", 0.25, 0.25, 0.2467], ["Ir", "2a", 0.75, 0.25, 0], ["Ir", "2c", 0.25, 0.25, 0.6207], ["Sb", "2b", 0.75, 0.25, 0.5], ["Sb", "2c", 0.25, 0.25, 0.8684]], "relaxed_in": "r²SCAN", "starting_structure": "a calculated one, made by putting other elements into a structure from the Materials Project or the Crystallography Open Database and relaxing it with the learned potential PET-OMat"}, "values": {"sites": {"Sb1": {"isomer_shift_mm_per_s": 2.07, "quadrupole_coupling_mm_per_s": 4.65, "Vzz_1e21_V_per_m2": -10.6, "asymmetry": 0, "Vzz_axis": "along c", "contact_hyperfine_field_T": null}, "Sb2": {"isomer_shift_mm_per_s": 2.58, "quadrupole_coupling_mm_per_s": 1.64, "Vzz_1e21_V_per_m2": -3.74, "asymmetry": 0, "Vzz_axis": "along c (towards a neighbouring Ir)", "contact_hyperfine_field_T": null}}, "mean_isomer_shift_mm_per_s": 2.33}, "ground_state": {"method": "r²SCAN", "program": "dft", "energy_above_hull_meV_per_atom": 21, "magnetic_order": "ferromagnetic", "kind_of_order_is_decided_in_this_method": false}, "notes_on_the_results": {"notes": ["At Sb1 the calculation gives a contact hyperfine field of −0.1 T, counted as positive along the crystal's net spin moment.", "At Sb2 the calculation gives a contact hyperfine field of +5.2 T, counted as positive along the crystal's net spin moment.", "By Löwdin's projections, Sb1's valence shell holds 1.53 s and 3.35 p electrons, of which the p orbital along the axis of Vzz holds 1.22 electrons, and the two across it 1.07 each on average; Sb2's valence shell holds 1.51 s and 3.42 p electrons, of which the p orbital along the axis of Vzz holds 1.14 electrons, and the two across it 1.14 each on average. These counts move charge from anions to cations, so they compare only between sites with like neighbours, and to about 0.03 electron. In our tests an imbalance of under 0.2 electron followed the gradient poorly. In a few test crystals an s electron was worth about −19 mm/s of shift, and a p electron +1.", "The remaining notes are on the crystal's structure and ground state.", "The magnetic order is undecided, since the lowest states are too close to rank with confidence."]}, "run_times": {"this_property": ["r²SCAN single point with electric field gradients, 2 runs (10 atoms, spin-polarised): 33 s (800 k-points) and 51 s (1,800 k-points) on 16 vCPUs (AMD EPYC).", "r²SCAN single point (10 atoms, 512 k-points, spin-polarised): 27 s on 16 vCPUs (AMD EPYC).", "Together these used 30 vCPU-minutes."]}}